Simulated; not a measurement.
{"formula": "CaY3Co", "space_group": "Pm-3m", "property": "a calculation that gave no result", "of": {"calculation": "magnetocrystalline anisotropy", "settings": {"functional": "r2SCAN", "self-consistent": false}}, "method": {"name": "magnetocrystalline anisotropy, for the crystal as relaxed in r²SCAN", "program": "dft"}, "notes": ["The remaining notes are on the crystal's structure and ground state.", "r²SCAN puts the magnetic metals Cr, Fe and Co too low in energy beside many of their compounds, so one that has been made can seem unstable, most of all where that element is among its competing phases.", "r²SCAN can give a metal moments that are too large, or that the real one lacks, and can choose the wrong order."], "structure": {"cell": {"a": 5.358}, "sites": [["Ca", "1a", 0, 0, 0], ["Y", "3c", 0, 0.5, 0.5], ["Co", "1b", 0.5, 0.5, 0.5]], "relaxed_in": "r²SCAN", "starting_structure": "a calculated one from the Alexandria database"}, "ground_state": {"method": "r²SCAN", "program": "dft", "energy_above_hull_meV_per_atom": 77, "magnetic_order": "antiferromagnetic"}, "notes_on_the_results": {"notes": ["The anisotropy is not settled, since the spins' response to spin–orbit coupling could not be solved."]}, "run_times": {"this_calculation": ["r²SCAN single point with force-theorem magnetic anisotropy, stopped by an error, 2 runs (10 atoms, 128 k-points, spin-polarised): 26 to 86 s each on 16 vCPUs."]}}